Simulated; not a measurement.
{"formula": "SrBiO2F", "space_group": "P2_1/m", "property": "electric field gradients and quadrupole couplings", "method": {"name": "r²SCAN", "program": "dft", "known_error": "In our tests on 74 crystals, 83 quadrupole couplings of various elements lay typically 10% from the measured ones, and within 25% four times in five, though small ones can be far off."}, "notes": ["The gradients are for atoms at rest. Vzz is the tensor's principal value of largest size. A coupling is the size of eQVzz/h, for the isotope's tabulated quadrupole moment Q (Stone, IAEA, INDC(NDS)-0833, 2021, and for Bi arXiv:2503.19488). A site's number counts its element's sites in the structure's order. The gradients are calculated with harder PAW data than usual, which can change the gradients at elements other than Bi by about a tenth.", "Spin–orbit coupling is left out, which can move the gradients at and beside Bi. In our tests it moved some heavy elements' by next to nothing, and Bi's in Bi₂Se₃ by over half.", "The remaining notes are on the crystal's structure and ground state.", "With spin–orbit coupling a gap in r²SCAN is usually too narrow, so it needn't be nearer the real one than the gap without."], "structure": {"cell": {"a": 6.468, "b": 4.128, "c": 8.059, "beta": 118.51}, "sites": [["Sr", "2e", 0.2168, 0.25, 0.4605], ["Bi", "2e", 0.203, 0.25, 0.9613], ["O", "2e", 0.0338, 0.25, 0.672], ["O", "2e", 0.9486, 0.25, 0.0691], ["F", "2e", 0.5304, 0.25, 0.3745]], "relaxed_in": "r²SCAN", "starting_structure": "a calculated one from the Open Quantum Materials Database"}, "values": {"sites": {"Sr": {"Vzz_1e21_V_per_m2": 6.3, "asymmetry": 0.09, "isotope": "87Sr", "quadrupole_coupling_size_MHz": 46.4, "highest_NQR_line_MHz": 7.73}, "Bi": {"Vzz_1e21_V_per_m2": -60.2, "asymmetry": 0.5, "Vzz_axis": "at 34° to its shortest bond (to O)", "isotope": "209Bi", "quadrupole_coupling_size_MHz": 614, "highest_NQR_line_MHz": 100}, "O1": {"Vzz_1e21_V_per_m2": 6.97, "asymmetry": 0.29, "isotope": "17O", "quadrupole_coupling_size_MHz": 4.31, "highest_NQR_line_MHz": 1.27}, "O2": {"Vzz_1e21_V_per_m2": -6.05, "asymmetry": 0.38, "isotope": "17O", "quadrupole_coupling_size_MHz": 3.74, "highest_NQR_line_MHz": 1.09}, "F": {"Vzz_1e21_V_per_m2": 1.06, "asymmetry": 0.4}}}, "ground_state": {"method": "r²SCAN", "program": "dft", "energy_above_hull_meV_per_atom": 43, "magnetic_order": "none"}, "notes_on_the_results": {"notes": ["By Löwdin's projections, Bi's p orbital along the axis of Vzz holds 0.74 electrons, and the two across it 0.55 each on average. These counts move charge from anions to cations, so they compare only between sites with like neighbours, and to about 0.03 electron. In our tests an imbalance of under 0.2 electron followed the gradient poorly.", "The remaining notes are on the crystal's structure and ground state.", "Without spin–orbit coupling, a wide gap in r²SCAN of an oxide of Bi is typically within about 10% of the measured edge of absorption."]}, "run_times": {"this_property": ["r²SCAN single point with electric field gradients (10 atoms, 200 k-points, 800 eV cutoff): 39 s on 4 vCPUs (AMD EPYC).", "r²SCAN single point (10 atoms, 200 k-points): 21 s on 4 vCPUs (AMD EPYC).", "Together these used 4.0 vCPU-minutes."]}}